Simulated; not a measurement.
{"formula": "InAlP2", "space_group": "P-4m2", "property": "a dopant's or impurity's charge states, levels and formation energy", "of": {"defect": "Ir on In's site"}, "series": ["Guests on In's site in InAlP2 (P-4m2)", "Ir on In's site in different crystals"], "results": {"r²SCAN": {"method": {"name": "r²SCAN supercell at one k-point, searched from several starting structures in PBEsol, corrected for its size, and set against HSE06's band edges, with the energies of the states that are stable or nearly so from a larger supercell of 96 atoms", "program": "VASP 6.6.1 for the supercells and the alignment of the band edges, and our DFT code for the host's permittivities, gap in HSE06 and competing phases, with our own scripts for the search, the relaxations and the size correction", "known_error": "As it's run here, against 33 measured levels of 4d and 5d metals on a site (21 in Si or Ge), this method was 0.18 eV off on average, or 14% of the gap (35% at worst), and mostly too high, where guessing mid-gap is 26% off. Any that it didn't find in the gap (5) count as at its edge. That passed our mark. The tests of the method as it's run here weren't blind: the calculation, and our rules for which values count, were refined after results on those cases had been seen, though nothing was fitted to them. Formation energies were checked only for 8 interstitial 3d metals in Si, and were 0.43 eV (16%) from measured ones on average, and mostly too low.", "formation_energies": "They are VASP's, all shifted by under 0.01 eV, which is our DFT code's difference from it on single points at a charge of 0, each with its own elements. That is because VASP's PAW files here are lighter."}, "values": {"host_band_gap_in_HSE06_eV": 2.27, "stable_charges": [2, 1, 0, -1, -2], "transition_levels": [{"charges": "+2/+1", "above_valence_band_eV": 0.29, "below_conduction_band_eV": 1.97}, {"charges": "+1/0", "above_valence_band_eV": 0.83, "below_conduction_band_eV": 1.44}, {"charges": "0/-1", "above_valence_band_eV": 1.38, "below_conduction_band_eV": 0.88}, {"charges": "-1/-2", "above_valence_band_eV": 2.0, "below_conduction_band_eV": 0.27}], "formation_energy_with_fermi_level_at_valence_band_top_eV": {"+2": 1.89, "+1": 2.19, "0": 3.01, "-1": 4.4, "-2": 6.4, "-3": 9.1}, "formation_energy_with_fermi_level_in_mid_gap_eV": 3.01, "growth_for_these_energies": {"favours_the_defect": "most", "chemical_potentials_from_elements_at_0_K_eV": {"Ir": -1.21, "In": -0.12}, "in_equilibrium_with": ["the phases into which the crystal would decompose, in its place", "solid InP from the Materials Project", "solid AlP from the Materials Project", "solid IrP₂ from the Materials Project", "solid IrAl from the Materials Project"]}, "unpaired_electrons": {"+2": 0, "+1": 1, "0": null, "-1": null, "-2": null}}, "bader_charges": {"method": "Bader's partition of r²SCAN's density in our DFT code, on VASP's structures and spins, in units of e. They are usually much smaller than formal charges.", "by_the_cell's_charge": {"+2": {"guest": -0.12, "atom_that_it_replaces": 0.97, "nearest_neighbours": [{"element": "P", "count": 4, "mean_charge": -1.04, "in_the_perfect_crystal": -1.58}]}, "+1": {"guest": -0.11, "atom_that_it_replaces": 0.97, "nearest_neighbours": [{"element": "P", "count": 4, "mean_charge": -1.15, "in_the_perfect_crystal": -1.58}]}, "0": {"guest": -0.17, "atom_that_it_replaces": 0.97, "nearest_neighbours": [{"element": "P", "count": 4, "mean_charge": -1.25, "in_the_perfect_crystal": -1.58}]}, "−1": {"guest": -0.22, "atom_that_it_replaces": 0.97, "nearest_neighbours": [{"element": "P", "count": 4, "mean_charge": -1.34, "in_the_perfect_crystal": -1.58}]}, "−2": {"guest": -0.29, "atom_that_it_replaces": 0.97, "nearest_neighbours": [{"element": "P", "count": 4, "mean_charge": -1.44, "in_the_perfect_crystal": -1.58}]}}}, "second_code": {"method": "Our DFT code repeated the stable states in r²SCAN as single points on VASP's structures and spins, with its own PAW files and its own energies of the elements. It then searched each for a lower electronic state, with the spin free and the atoms held. The structures, the band edges, any change in a larger supercell and any hydrogen-like estimate are taken from the first calculation, so those aren't checked.", "levels_above_valence_band": {"(+2/+1)": {"VASP_eV": 0.29, "dft_eV": 0.31, "difference_as_percent_of_the_gap": 0.8}, "(+1/0)": {"VASP_eV": 0.83, "dft_eV": 0.83, "difference_as_percent_of_the_gap": 0.3}, "(0/−1)": {"VASP_eV": 1.38, "dft_eV": 1.38, "difference_as_percent_of_the_gap": 0.0}, "(−1/−2)": {"VASP_eV": 2.0, "dft_eV": 2.0, "difference_as_percent_of_the_gap": 0.0}}, "formation_energy_from_the_elements_in_mid_gap": {"VASP_eV": 1.93, "dft_eV": 1.92, "difference_as_percent": -0.2}, "search_by_charge": {"+2": "It found no state more than 0.05 eV lower.", "+1": "It found no state more than 0.05 eV lower.", "0": "It found no state more than 0.05 eV lower.", "−1": "It found no state more than 0.05 eV lower.", "−2": "It found no state more than 0.05 eV lower."}}, "g0w0": {"method": "Our DFT code ran G₀W₀ from r²SCAN, without spin–orbit coupling, on the host's own cell, with a k-mesh of 4×4×3, and on the defect's closed shells, with the supercell's 48 sites and one k-point. A closed shell's quasiparticle gives the level with the atoms held, and our own code corrects that for the cell's size, taking its charge as a point. VASP's energy of the relaxation that follows is added where an electron leaves, and subtracted where one arrives. A level that takes several electrons at once is the mean of its steps. These levels weren't converged in the cell's size or checked against measurements, and a d or f level can depend strongly on the functional from which G₀W₀ starts.", "host's_gap_eV": 2.49, "levels": {"(+2/+1)": {"r²SCAN's_level_as_percent_of_HSE06's_gap": 13, "G₀W₀'s_level_above_its_valence_band_eV": 0.29, "as_percent_of_its_gap": 12, "steps": [{"from_charge": 2, "to_charge": 1, "G₀W₀'s_level_with_the_atoms_held_eV": 0.38, "r²SCAN's_relaxation_energy_eV": 0.21, "change_in_a_larger_supercell_eV": 0.11}]}, "(+1/0)": {"r²SCAN's_level_as_percent_of_HSE06's_gap": 36, "G₀W₀'s_level_above_its_valence_band_eV": 0.92, "as_percent_of_its_gap": 37, "steps": [{"from_charge": 0, "to_charge": 1, "G₀W₀'s_level_with_the_atoms_held_eV": 0.67, "r²SCAN's_relaxation_energy_eV": 0.16, "change_in_a_larger_supercell_eV": 0.09}]}, "(0/−1)": {"r²SCAN's_level_as_percent_of_HSE06's_gap": 61, "G₀W₀'s_level_above_its_valence_band_eV": 1.47, "as_percent_of_its_gap": 59, "steps": [{"from_charge": 0, "to_charge": -1, "G₀W₀'s_level_with_the_atoms_held_eV": 1.73, "r²SCAN's_relaxation_energy_eV": 0.17, "change_in_a_larger_supercell_eV": -0.1}]}}}}, "HSE06": {"method": {"name": "HSE06 supercell at one k-point, with the atoms relaxed from where r²SCAN left them after a search in PBEsol, and corrected for its size, with r²SCAN's changes of energy in a larger supercell of 96 atoms", "program": "Our DFT code, after the semilocal runs in VASP 6.6.1, with our own scripts for the search, the relaxations and the size correction", "known_error": "As it's run here, against 33 measured levels of 4d and 5d metals on a site (21 in Si or Ge), this method was 0.12 eV off on average, or 10% of the gap (32% at worst), and mostly too high, where guessing mid-gap is 26% off. Any that it didn't find in the gap (6) count as at its edge. That passed our mark. The tests of the method as it's run here weren't blind: the calculation, and our rules for which values count, were refined after results on those cases had been seen, though nothing was fitted to them."}, "values": {"host_band_gap_eV": 2.27, "stable_charges": [2, 1, 0, -1, -2], "transition_levels": [{"charges": "+2/+1", "above_valence_band_eV": 0.17, "below_conduction_band_eV": 2.09}, {"charges": "+1/0", "above_valence_band_eV": 0.71, "below_conduction_band_eV": 1.56}, {"charges": "0/-1", "above_valence_band_eV": 1.34, "below_conduction_band_eV": 0.93}, {"charges": "-1/-2", "above_valence_band_eV": 1.98, "below_conduction_band_eV": 0.28}], "capture_of_a_carrier": {"charge_before": -1, "captures": "hole", "zero_phonon_line_eV": 1.34, "relaxation_energy_eV": 0.18, "mean_phonon_energy_meV": 36, "huang_rhys_factor": 5.1, "classical_barrier_to_nonradiative_capture_eV": 1.8, "emission_peak_if_radiative_eV": 1.15, "emission_width_at_300_K_eV": 0.25}}}, "DD-RSH-CAM": {"method": {"name": "DD-RSH-CAM supercell at one k-point, with the atoms relaxed from where r²SCAN left them after a search in PBEsol, and corrected for its size, with r²SCAN's changes of energy in a larger supercell of 96 atoms", "program": "Our DFT code, after the semilocal runs in VASP 6.6.1, with our own scripts for the search, the relaxations and the size correction", "known_error": "As it's run here, against 31 measured levels of 4d and 5d metals on a site (21 in Si or Ge), this method was 0.17 eV off on average, or 13% of the gap (32% at worst), and mostly too high, where guessing mid-gap is 25% off. Any that it didn't find in the gap (6) count as at its edge. That passed our mark. It gave no value for 2 more. The tests of the method as it's run here weren't blind: the calculation, and our rules for which values count, were refined after results on those cases had been seen, though nothing was fitted to them."}, "values": {"host_band_gap_eV": 2.38, "stable_charges": [2, 1, 0, -1, -2], "transition_levels": [{"charges": "+2/+1", "above_valence_band_eV": 0.24, "below_conduction_band_eV": 2.13}, {"charges": "+1/0", "above_valence_band_eV": 0.79, "below_conduction_band_eV": 1.59}, {"charges": "0/-1", "above_valence_band_eV": 1.4, "below_conduction_band_eV": 0.97}, {"charges": "-1/-2", "above_valence_band_eV": 2.04, "below_conduction_band_eV": 0.34}], "capture_of_a_carrier": {"charge_before": -1, "captures": "hole", "zero_phonon_line_eV": 1.4, "relaxation_energy_eV": 0.19, "mean_phonon_energy_meV": 36, "huang_rhys_factor": 5.3, "classical_barrier_to_nonradiative_capture_eV": 1.92, "emission_peak_if_radiative_eV": 1.21, "emission_width_at_300_K_eV": 0.25}}}}, "formation_energy_from_the_elements_in_mid_gap": {"about": "The guest comes from its element at 0 K, and any atom that it replaces returns to its own, so no compound limits their chemical potentials. The Fermi level is in the middle of HSE06's gap, and each method has its own lowest charge there. The elements have r²SCAN's structures and magnetic orders in each method, but for weak moments and moves worth under 0.05 eV, and any change that r²SCAN found in a larger supercell is added in each. Unless it's noted otherwise, the r²SCAN and rev-vdW-DF2 values are VASP's, shifted by our DFT code's difference from it on single points in r²SCAN. The HSE06 value comes from the same code and supercells as its levels, with no dispersion forces. The rev-vdW-DF2 value comes from single points in VASP on r²SCAN's structures and spins, at each charge within 0.5 eV of the lowest in r²SCAN. HSE06's and rev-vdW-DF2's formation energies haven't been checked against measurements. HSE06's value rests on elemental Ir, and a hybrid is poorly suited to a metal with partly filled d bands.", "r²SCAN": {"program": "VASP, shifted towards our DFT code", "charge": 0, "energy_eV": 1.92}, "HSE06": {"program": "our DFT code", "charge": 0, "energy_eV": 1.78, "by_charge_with_fermi_level_at_valence_band_top_eV": {"+2": 0.9, "+1": 1.08, "0": 1.78, "−1": 3.12, "−2": 5.11}}, "rev-vdW-DF2": {"program": "VASP, shifted towards our DFT code", "charge": 0, "energy_eV": 1.62}, "agreement": {"on_the_sign": "they agree", "spread_eV": 0.3, "spread_as_percent_of_the_mean_size": 17}}, "explaining_quantities": {"about": "These are for the first supercell, and the charges that came out stable, except those whose energy is only an estimate. Each functional relaxes from the last one's structure, and stops once it's predicted to gain under 8 meV more (16 in r²SCAN, after its first step), so distances may be a few hundredths of an Å off its own minimum, or still the last one's. One k-point can split bonds that should be equal, by as much as 6% for a soft centre in a narrow gap, and so a splitting of that size doesn't show a real distortion. A guest's move off its site may be false too. Orbitals are Kohn–Sham ones at the supercell's one k-point, which misses the band edges, and count from that functional's own valence-band top with no correction for the cell's charge, so they aren't transition levels. The nearest atoms needn't all be bonded.", "host_band_edges_on_r²SCAN's_structure_with_the_mean_potentials_aligned": {"r²SCAN": {"valence_band_top_eV": 0.0, "conduction_band_bottom_eV": 1.92}, "HSE06": {"valence_band_top_eV": -0.27, "conduction_band_bottom_eV": 2.0}}, "host_static_permittivity_in_r²SCAN_principal_values": [10.9, 10.9, 11.0], "r²SCAN": {"moments_and_shares": "within VASP's atomic spheres", "nearest_atoms_of_the_replaced_atom_Å": {"P": [2.54, 2.54, 2.54, 2.54]}, "by_charge": {"+2": {"nearest_atoms_Å": {"P": [2.29, 2.3, 2.3, 2.3]}, "guest_off_its_site_Å": 0.01, "largest_move_of_a_host_atom_Å": 0.26, "the_cell's_moment_μB": 0, "highest_filled_orbital": {"eV": -0.39, "percent_on_the_guest": 2}, "lowest_empty_orbital": {"eV": 0.43, "percent_on_the_guest": 50}}, "+1": {"nearest_atoms_Å": {"P": [2.31, 2.32, 2.32, 2.32]}, "guest_off_its_site_Å": 0.01, "largest_move_of_a_host_atom_Å": 0.24, "the_cell's_moment_μB": 1, "moment_on_the_guest_μB": 0.4, "highest_filled_orbital": {"eV": 0.21, "percent_on_the_guest": 48}, "lowest_empty_orbital": {"eV": 0.68, "percent_on_the_guest": 56}}, "0": {"is_settled": false, "nearest_atoms_Å": {"P": [2.31, 2.32, 2.32, 2.33]}, "guest_off_its_site_Å": 0.03, "largest_move_of_a_host_atom_Å": 0.27, "the_cell's_moment_μB": 0, "highest_filled_orbital": {"eV": 0.56, "percent_on_the_guest": 57}, "lowest_empty_orbital": {"eV": 1.16, "percent_on_the_guest": 53}}, "-1": {"is_settled": false, "nearest_atoms_Å": {"P": [2.31, 2.31, 2.35, 2.35]}, "guest_off_its_site_Å": 0.01, "largest_move_of_a_host_atom_Å": 0.27, "the_cell's_moment_μB": 1, "moment_on_the_guest_μB": 0.39, "highest_filled_orbital": {"eV": 1.02, "percent_on_the_guest": 53}, "lowest_empty_orbital": {"eV": 1.48, "percent_on_the_guest": 54}}, "-2": {"is_settled": false, "nearest_atoms_Å": {"P": [2.33, 2.33, 2.34, 2.33]}, "guest_off_its_site_Å": 0.03, "largest_move_of_a_host_atom_Å": 0.24, "the_cell's_moment_μB": 2, "moment_on_the_guest_μB": 0.8, "highest_filled_orbital": {"eV": 1.34, "percent_on_the_guest": 54}, "lowest_empty_orbital": {"eV": 1.84, "percent_on_the_guest": 58}}}}, "HSE06": {"moments_and_shares": "Hirshfeld's and Voronoi's, in our DFT code", "nearest_atoms_of_the_replaced_atom_Å": {"P": [2.54, 2.54, 2.54, 2.54]}, "by_charge": {"+2": {"nearest_atoms_Å": {"P": [2.28, 2.28, 2.28, 2.28]}, "guest_off_its_site_Å": 0.02, "largest_move_of_a_host_atom_Å": 0.28, "the_cell's_moment_μB": 0, "highest_filled_orbital": {"eV": -0.42, "percent_on_the_guest": 1}, "lowest_empty_orbital": {"eV": 0.84, "percent_on_the_guest": 29}}, "+1": {"nearest_atoms_Å": {"P": [2.3, 2.3, 2.31, 2.31]}, "guest_off_its_site_Å": 0.02, "largest_move_of_a_host_atom_Å": 0.26, "the_cell's_moment_μB": 1, "moment_on_the_guest_μB": 0.44, "highest_filled_orbital": {"eV": 0.11, "percent_on_the_guest": 26}, "lowest_empty_orbital": {"eV": 1.09, "percent_on_the_guest": 34}}, "0": {"nearest_atoms_Å": {"P": [2.31, 2.31, 2.32, 2.32]}, "guest_off_its_site_Å": 0.03, "largest_move_of_a_host_atom_Å": 0.28, "the_cell's_moment_μB": 0, "highest_filled_orbital": {"eV": 0.43, "percent_on_the_guest": 32}, "lowest_empty_orbital": {"eV": 1.61, "percent_on_the_guest": 31}}, "-1": {"nearest_atoms_Å": {"P": [2.3, 2.3, 2.35, 2.35]}, "guest_off_its_site_Å": 0.02, "largest_move_of_a_host_atom_Å": 0.28, "the_cell's_moment_μB": 1, "moment_on_the_guest_μB": 0.45, "highest_filled_orbital": {"eV": 0.97, "percent_on_the_guest": 30}, "lowest_empty_orbital": {"eV": 1.97, "percent_on_the_guest": 33}}, "-2": {"nearest_atoms_Å": {"P": [2.33, 2.33, 2.33, 2.33]}, "guest_off_its_site_Å": 0.03, "largest_move_of_a_host_atom_Å": 0.24, "the_cell's_moment_μB": 2, "moment_on_the_guest_μB": 0.94, "highest_filled_orbital": {"eV": 1.31, "percent_on_the_guest": 32}, "lowest_empty_orbital": {"eV": 2.36, "percent_on_the_guest": 33}}}}, "DD-RSH-CAM": {"moments_and_shares": "Hirshfeld's and Voronoi's, in our DFT code", "nearest_atoms_of_the_replaced_atom_Å": {"P": [2.54, 2.54, 2.54, 2.54]}, "by_charge": {"+2": {"nearest_atoms_Å": {"P": [2.27, 2.27, 2.27, 2.28]}, "guest_off_its_site_Å": 0.02, "largest_move_of_a_host_atom_Å": 0.29, "the_cell's_moment_μB": 0, "highest_filled_orbital": {"eV": -0.41, "percent_on_the_guest": 1}, "lowest_empty_orbital": {"eV": 1.02, "percent_on_the_guest": 28}}, "+1": {"nearest_atoms_Å": {"P": [2.3, 2.3, 2.3, 2.3]}, "guest_off_its_site_Å": 0.02, "largest_move_of_a_host_atom_Å": 0.27, "the_cell's_moment_μB": 1, "moment_on_the_guest_μB": 0.47, "highest_filled_orbital": {"eV": 0.06, "percent_on_the_guest": 23}, "lowest_empty_orbital": {"eV": 1.29, "percent_on_the_guest": 33}}, "0": {"nearest_atoms_Å": {"P": [2.3, 2.31, 2.31, 2.31]}, "guest_off_its_site_Å": 0.03, "largest_move_of_a_host_atom_Å": 0.29, "the_cell's_moment_μB": 0, "highest_filled_orbital": {"eV": 0.38, "percent_on_the_guest": 30}, "lowest_empty_orbital": {"eV": 1.79, "percent_on_the_guest": 30}}, "-1": {"nearest_atoms_Å": {"P": [2.29, 2.3, 2.35, 2.35]}, "guest_off_its_site_Å": 0.02, "largest_move_of_a_host_atom_Å": 0.28, "the_cell's_moment_μB": 1, "moment_on_the_guest_μB": 0.48, "highest_filled_orbital": {"eV": 0.92, "percent_on_the_guest": 28}, "lowest_empty_orbital": {"eV": 2.13, "percent_on_the_guest": 31}}, "-2": {"nearest_atoms_Å": {"P": [2.33, 2.33, 2.33, 2.34]}, "guest_off_its_site_Å": 0.03, "largest_move_of_a_host_atom_Å": 0.24, "the_cell's_moment_μB": 2, "moment_on_the_guest_μB": 1.0, "highest_filled_orbital": {"eV": 1.25, "percent_on_the_guest": 29}, "lowest_empty_orbital": {"eV": 2.57, "percent_on_the_guest": 31}}}}}, "structure": {"host": {"relaxed_in": "r²SCAN", "relaxed_by": "our DFT code", "cell": {"a": 4.016, "c": 5.694}, "sites": [["In", "1a", 0, 0, 0], ["Al", "1c", 0.5, 0.5, 0.5], ["P", "2g", 0, 0.5, 0.2724]], "starting_structure": "a calculated one, made by putting other elements into a structure from the Materials Project or the Crystallography Open Database and relaxing it with the learned potential PET-OMat"}, "defect_in_r²SCAN": {"supercell_vectors_Å": [[-4.016, -8.033, -5.694], [4.016, -8.033, 5.694], [-8.033, 4.016, 5.694]], "the_16_nearest_atoms_from_the_guest_by_charge_Å": {"+2": [["P", 1.82, 0.0, -1.39], ["P", 0.0, -1.84, 1.37], ["P", -1.83, 0.01, -1.39], ["P", -0.01, 1.84, 1.38], ["Al", 2.04, 1.94, 2.81], ["Al", 1.95, -2.04, -2.81], ["Al", -2.03, -1.97, 2.82], ["Al", 2.05, -1.96, 2.81], ["Al", -1.94, 2.06, -2.83], ["Al", -2.05, 1.95, 2.83], ["Al", 1.98, 2.05, -2.81], ["Al", -1.95, -2.05, -2.84], ["In", -4.02, 0.01, 0.07], ["In", 4.04, -0.02, 0.03], ["In", 0.03, 4.05, -0.05], ["In", 0.0, -4.05, -0.06]], "+1": [["P", 0.0, -1.8, 1.45], ["P", -1.79, -0.01, -1.47], ["P", 1.78, -0.02, -1.48], ["P", 0.0, 1.8, 1.46], ["In", -3.94, 0.0, 0.02], ["In", 3.95, -0.02, -0.01], ["In", 0.03, 3.97, -0.02], ["In", 0.0, -3.98, -0.02], ["Al", -2.01, -1.97, 2.84], ["Al", -1.95, 2.03, -2.85], ["Al", 2.03, 1.96, 2.85], ["Al", 1.97, 2.01, -2.85], ["Al", -2.02, 1.96, 2.85], ["Al", 2.03, -1.97, 2.84], ["Al", -1.95, -2.04, -2.86], ["Al", 1.96, -2.03, -2.86]], "0, not settled": [["P", 0.02, -1.77, 1.49], ["P", 0.02, 1.76, 1.52], ["P", -1.75, -0.03, -1.53], ["P", 1.75, -0.04, -1.53], ["In", -3.87, -0.02, -0.02], ["In", 0.04, 3.89, 0.01], ["In", 3.89, -0.02, -0.04], ["In", 0.0, -3.92, 0.01], ["Al", -1.98, -1.98, 2.85], ["Al", -1.94, 1.98, -2.87], ["Al", -1.99, 1.96, 2.86], ["Al", 1.97, 1.97, -2.87], ["Al", 2.02, 1.96, 2.87], ["Al", 2.01, -1.98, 2.87], ["Al", -1.95, -2.03, -2.88], ["Al", 1.97, -2.02, -2.9]], "-1, not settled": [["P", -0.03, -1.74, 1.52], ["P", 0.05, 1.76, 1.5], ["P", -1.81, -0.03, -1.5], ["P", 1.81, 0.05, -1.51], ["In", -0.01, -3.87, 0.04], ["In", 0.03, 3.89, 0.01], ["In", -3.9, 0.0, -0.03], ["In", 3.92, 0.02, -0.07], ["Al", -1.96, 1.96, 2.83], ["Al", -1.96, 1.96, -2.84], ["Al", 1.98, -1.96, 2.85], ["Al", 1.99, -1.94, -2.85], ["Al", -1.98, -1.99, -2.86], ["Al", -1.99, -1.98, 2.85], ["Al", 2.01, 2.0, 2.85], ["Al", 2.0, 1.99, -2.87]], "-2, not settled": [["P", -0.03, -1.79, 1.49], ["P", -0.02, 1.81, 1.47], ["P", -1.81, 0.01, -1.48], ["P", 1.77, 0.0, -1.52], ["In", 3.87, 0.01, -0.08], ["In", -0.04, -3.9, 0.05], ["In", -0.02, 3.91, 0.05], ["In", -3.91, 0.01, -0.05], ["Al", 1.92, -1.99, 2.83], ["Al", 1.93, 2.01, 2.82], ["Al", 1.96, 1.96, -2.84], ["Al", -2.01, -1.95, -2.82], ["Al", -1.98, -1.98, 2.82], ["Al", -1.97, 2.0, 2.82], ["Al", -2.02, 1.96, -2.82], ["Al", 1.97, -1.95, -2.86]]}}}, "notes": {"on all the methods": ["Charges from +2 to −4 were calculated, in a supercell of 48 atoms whose images lie 10.6 Å apart. There, at one mean-value k-point, away from Γ, VASP relaxed 50 defect structures with PBEsol, and then, with r²SCAN, the best at each charge that the defect held. A relaxation stops, often at its first step in the second functional, once it is predicted to gain under 4 meV more in the first or 8 meV in the second (16 after its first step), and that gain is counted. One that runs out of steps may have up to 50 meV left. The size correction (after Kumagai and Oba) uses a static permittivity of 10.9 to 11.0 by axis. Of the structures in PBEsol, 24 began from random distortions, at charges of +2, +1, 0, −1, −2 and −3. Where PBEsol left other forms near the best there, the lowest few were relaxed in r²SCAN too. That stage found no clearly lower state that is counted.", "An electron that might trap itself beside it wasn't sought.", "Only the nearest neighbours are listed, so longer bonds may be left out.", "Every value leaves out spin–orbit coupling, which in r²SCAN narrows the host's gap by 0.05 eV (3%). It is strong in the 5d shell of Ir, so any level or spin that involves that shell is less sure.", "The host was relaxed with its symmetry kept. On a coarser k-mesh that both codes took, VASP's gap with the supercell's PAW files differs from our DFT code's in HSE06 by +0.003 eV (+0.1%), and in DD-RSH-CAM by +0.011 eV (+0.5%).", "DD-RSH-CAM's share of exact exchange comes from the electronic permittivity in r²SCAN, and wasn't made self-consistent. Fitted to the screening in the random-phase approximation on r²SCAN's bands, its inverse range is 1.22 Å⁻¹.", "The search can still miss a lower structure. In 91 settled defects of a random sample, twelve further random starting structures at each charge that they held lowered the least energy at some Fermi level by over 0.1 eV in 11, in r²SCAN's first supercell. The median of those falls was 0.4 eV (17% of the gap), and the largest 1.9 eV. Counting unstable charges too, 27 of 424 states fell by over 0.1 eV. This record's values include no such further random structures.", "To scale any error here, 0.1 eV is 4.4% of this crystal's gap in HSE06. The tests and other runs of ours that the methods' notes cite mostly used earlier builds of the programs."], "on r²SCAN": ["Aligned by the mean electrostatic potential, HSE06's valence-band top lies 0.27 eV below r²SCAN's, and its conduction-band bottom 0.08 eV above r²SCAN's, whose gap is 1.92 eV with the supercell's settings. Unless it is said below, a deep level stays put while those edges move, so its depth changes by that edge's shift.", "With r²SCAN, VASP also relaxed the states that are stable or nearly so in a larger supercell, of 96 atoms whose images lie 13.9 Å apart, and corrected them likewise. That changed their energies by +0.01 eV at +2, +0.13 eV at +1, +0.14 eV at +1 with the hole trapped, +0.21 eV at 0, +0.12 eV at −1 and +0.04 eV at −2. The results include those changes, while the structures and the relaxation that follows a capture are the first cell's. Any other charge takes the change of the nearest one that was repeated without a trapped carrier. Counting from the valence-band top, the first cell alone gave (+2/+1) at 0.18 eV; (+1/0) at 0.74 eV; (0/−1) at 1.48 eV; (−1/−2) at 2.07 eV. A still larger cell might move (+2/+1) and the formation energy by up to as much again, either way.", "At a charge of 0, it has 4 P at 2.32 Å, where In had 4 P at 2.54 Å. At a charge of −1, with one unpaired electron and 65% of the atoms' spin on one Ir, it has 4 P at 2.31 to 2.35 Å, where In had 4 P at 2.54 Å. At a charge of +1, with one unpaired electron and 65% of the atoms' spin on one Ir, it has 4 P at 2.31 Å, where In had 4 P at 2.54 Å. At a charge of +2, it has 4 P at 2.30 Å, where In had 4 P at 2.54 Å. At a charge of −2, with two unpaired electrons and 67% of the atoms' spin on one Ir, it has 4 P at 2.33 Å, where In had 4 P at 2.54 Å.", "These energies put the crystal 14 meV per atom above its competing phases of other formulas, which is within the functional's error, so it is taken as level with them, which narrows the chemical potentials' range or fixes them.", "Of that relaxation, 0.05 eV is the correction for the cell's size, mostly for the ions' polarisation beyond it. The motion and its forces are only those within the cell. By the forces that set off that motion, the phonons' mean energy is 36 meV, and so the Huang–Rhys factor is 4.1. That makes the band 0.17 eV wide at half its height in the cold, and 0.22 eV at 300 K. The two states' parabolas cross 2.6 eV up, which is the classical barrier to capture without light. Any error in HSE06's gap passes into these energies. Stiff modes rule the phonons' mean energy, so the Huang–Rhys factor is a lower bound. This isn't the light of a transition within Ir's own d or f shells, which wasn't calculated. In our tests of an earlier version of this method in GaN, emission peaks were 0.15 to 0.9 eV too low, or 4 to 26% of its gap.", "Where Ir has a partly filled d or f shell, its levels are less sure, since r²SCAN misplaces such a shell. The spin isn't settled, since in the first supercell, with two unpaired electrons the charge of 0 lies only about 0.15 eV higher than with none; and with three unpaired electrons the charge of −1 lies only about 0.11 eV higher than with one; and with no unpaired electrons the charge of −2 lies only about 0.05 eV higher than with two. That near the valence-band top, and at so high a charge, (+2/+1) may not lie in the gap at all, given the error of the correction for the cell's size. That near the conduction-band bottom, and at so high a charge, (−1/−2) may not lie in the gap at all, given the error of the correction for the cell's size.", "With the Fermi level at the valence-band top, the formation energy is 12.37 eV at a charge of −4. By these runs that charge is never stable, and in a larger cell the defect may not keep it.", "The size correction reaches 1.7 eV in the first supercell, so the energy at a charge of −3 is less sure.", "The chemical potentials rest on energies at 0 K in r²SCAN, by our DFT code, of the elements, the host and any competing phases, each relaxed within its symmetry and searched for lower magnetic states in small cells. Those phases were picked from lists of known and predicted crystals by earlier calculations and learned potentials' estimates, so one may have been missed. Unmeasured cells that seem to be only the host with a little of the guest weren't counted."], "on HSE06": ["Our DFT code then relaxed the perfect cell and eleven of the defect's structures in HSE06, on the same lattice. The perfect cell's atoms hardly moved. The valence-band top and the gap of 2.27 eV are HSE06's by our DFT code for the crystal's own cell, whose atoms were relaxed likewise, but on a k-mesh and with its symmetry kept. That hardly changed the gap.", "At each structure's end our DFT code searched for a lower electronic state, with the net spin free. The atoms were held in that search, so it can miss a state that is lower only once they have moved. For the states that count it found none more than 0.03 eV lower.", "With r²SCAN, VASP also relaxed the states that are stable or nearly so in a larger supercell, of 96 atoms whose images lie 13.9 Å apart, and corrected them likewise. That changed their energies by +0.01 eV at +2, +0.13 eV at +1, +0.21 eV at 0, +0.12 eV at −1 and +0.04 eV at −2. HSE06 wasn't run in that cell, and its energies at those charges are given the same changes. A still larger cell might move a level by up to as much again, either way. Any other charge takes the change of the nearest one that was repeated without a trapped carrier. Where its own hole is spread and not trapped, that state takes the change of the one without it.", "As the Fermi level rises through the gap, the defect's charge goes from +2 to +1, then 0, then −1, then −2. (+2/+1) lies 0.17 eV above the valence-band top and 2.09 eV below the conduction-band bottom. (+1/0) lies 0.71 eV above the valence-band top and 1.56 eV below the conduction-band bottom. (0/−1) lies 1.34 eV above the valence-band top and 0.93 eV below the conduction-band bottom. (−1/−2) lies 1.98 eV above the valence-band top and 0.28 eV below the conduction-band bottom.", "At a charge of 0, it has 4 P at 2.31 Å, where In had 4 P at 2.54 Å. At a charge of +1, with one unpaired electron and 44% of the atoms' spin on one Ir, it has 4 P at 2.30 Å, where In had 4 P at 2.54 Å. At a charge of −1, with one unpaired electron and 45% of the atoms' spin on one Ir, it has 4 P at 2.30 to 2.35 Å, where In had 4 P at 2.54 Å. At a charge of +2, it has 4 P at 2.28 Å, where In had 4 P at 2.54 Å. At a charge of −2, with two unpaired electrons and 47% of the atoms' spin on one Ir, it has 4 P at 2.33 Å, where In had 4 P at 2.54 Å.", "The defect's own relaxation in HSE06 gained 0.01 eV at +2, 0.01 eV at +1, 0.01 eV at 0, 0.01 eV at −1, 0.01 eV at −2, 0.01 eV at −3 and 0.01 eV at −4.", "At a charge of −1 the defect can capture a hole from the valence-band top, which frees 1.34 eV. The atoms then move, by 1.7 amu^½ Å in mass-weighted distance, and give 0.18 eV to phonons, so the emission peaks at 1.15 eV. Of that relaxation, 0.05 eV is the correction for the cell's size, mostly for the ions' polarisation beyond it. The motion and its forces are only those within the cell. By the forces that set off that motion, the phonons' mean energy is 36 meV, and so the Huang–Rhys factor is 5.1. That makes the band 0.19 eV wide at half its height in the cold, and 0.25 eV at 300 K. The two states' parabolas cross 1.8 eV up, which is the classical barrier to capture without light. Any error in HSE06's gap passes into these energies. Stiff modes rule the phonons' mean energy, so the Huang–Rhys factor is a lower bound. This isn't the light of a transition within Ir's own d or f shells, which wasn't calculated. This hybrid's light, as it's calculated here, wasn't checked against measurement.", "Where Ir has a partly filled d or f shell, its levels are less sure, since its starting structures and spins come from semilocal functionals, and a hybrid too can misplace such a shell. That near the valence-band top, and at so high a charge, (+2/+1) may not lie in the gap at all, given the error of the correction for the cell's size. That near the conduction-band bottom, and at so high a charge, (−1/−2) may not lie in the gap at all, given the error of the correction for the cell's size."], "on DD-RSH-CAM": ["Our DFT code then relaxed the perfect cell and eleven of the defect's structures in DD-RSH-CAM, on the same lattice. The perfect cell's atoms moved by up to 0.01 Å, which gained 0.00 eV, and the defect's structures were given the same moves beforehand. The valence-band top and the gap of 2.38 eV are DD-RSH-CAM's by our DFT code for the crystal's own cell, whose atoms were relaxed likewise, but on a k-mesh and with its symmetry kept. That hardly changed the gap. DD-RSH-CAM's share of exact exchange falls from 100% at short range to 12% at long range, which is the inverse of the crystal's electronic permittivity, and is half way between at 0.4 Å.", "At each structure's end our DFT code searched for a lower electronic state, with the net spin free. The atoms were held in that search, so it can miss a state that is lower only once they have moved. For the states that count it found none more than 0.03 eV lower.", "With r²SCAN, VASP also relaxed the states that are stable or nearly so in a larger supercell, of 96 atoms whose images lie 13.9 Å apart, and corrected them likewise. That changed their energies by +0.01 eV at +2, +0.13 eV at +1, +0.21 eV at 0, +0.12 eV at −1 and +0.04 eV at −2. DD-RSH-CAM wasn't run in that cell, and its energies at those charges are given the same changes. A still larger cell might move a level by up to as much again, either way. Any other charge takes the change of the nearest one that was repeated without a trapped carrier. Where its own hole is spread and not trapped, that state takes the change of the one without it.", "As the Fermi level rises through the gap, the defect's charge goes from +2 to +1, then 0, then −1, then −2. (+2/+1) lies 0.24 eV above the valence-band top and 2.13 eV below the conduction-band bottom. (+1/0) lies 0.79 eV above the valence-band top and 1.59 eV below the conduction-band bottom. (0/−1) lies 1.40 eV above the valence-band top and 0.97 eV below the conduction-band bottom. (−1/−2) lies 2.04 eV above the valence-band top and 0.34 eV below the conduction-band bottom.", "That puts (+2/+1) 1.97 eV, (+1/0) 1.44 eV, (0/−1) 0.88 eV and (−1/−2) 0.27 eV below HSE06's conduction-band bottom.", "At a charge of 0, it has 4 P at 2.31 Å, where In had 4 P at 2.54 Å. At a charge of +1, with one unpaired electron and 47% of the atoms' spin on one Ir, it has 4 P at 2.30 Å, where In had 4 P at 2.54 Å. At a charge of −1, with one unpaired electron and 48% of the atoms' spin on one Ir, it has 4 P at 2.29 to 2.35 Å, where In had 4 P at 2.54 Å. At a charge of +2, it has 4 P at 2.27 Å, where In had 4 P at 2.54 Å. At a charge of −2, with two unpaired electrons and 50% of the atoms' spin on one Ir, it has 4 P at 2.33 Å, where In had 4 P at 2.54 Å.", "The defect's own relaxation in DD-RSH-CAM gained 0.02 eV at +2, 0.01 eV at +1, 0.01 eV at 0, 0.01 eV at −1, 0.01 eV at −2, 0.01 eV at −3 and 0.02 eV at −4.", "At a charge of −1 the defect can capture a hole from the valence-band top, which frees 1.40 eV. The atoms then move, by 1.8 amu^½ Å in mass-weighted distance, and give 0.19 eV to phonons, so the emission peaks at 1.21 eV. Of that relaxation, 0.05 eV is the correction for the cell's size, mostly for the ions' polarisation beyond it. The motion and its forces are only those within the cell. By the forces that set off that motion, the phonons' mean energy is 36 meV, and so the Huang–Rhys factor is 5.3. That makes the band 0.20 eV wide at half its height in the cold, and 0.25 eV at 300 K. The two states' parabolas cross 1.9 eV up, which is the classical barrier to capture without light. Any error in DD-RSH-CAM's gap passes into these energies. Stiff modes rule the phonons' mean energy, so the Huang–Rhys factor is a lower bound. This isn't the light of a transition within Ir's own d or f shells, which wasn't calculated. This hybrid's light, as it's calculated here, wasn't checked against measurement.", "Where Ir has a partly filled d or f shell, its levels are less sure, since its starting structures and spins come from semilocal functionals, and a hybrid too can misplace such a shell. That near the valence-band top, and at so high a charge, (+2/+1) may not lie in the gap at all, given the error of the correction for the cell's size."]}, "run_times": ["HSE06 single point, with a search for lower states, in our DFT code, 2 runs (48 atoms): 75 to 178 s each on 8 vCPUs (AMD EPYC, Intel Xeon).", "HSE06 relaxation, with a search for lower states, in our DFT code, 12 runs (48 atoms): 47 to 1,673 s each on 8 vCPUs (AMD EPYC, Intel Xeon).", "HSE06 band edges of the host in our DFT code, 2 runs (4 atoms): 12 to 17 s each on 16 vCPUs (Intel Xeon).", "HSE06 relaxation of the host's own cell in our DFT code (4 atoms): 10 s on 8 vCPUs (Intel Xeon).", "DD-RSH-CAM single point, with a search for lower states, in our DFT code, 2 runs (48 atoms): 128 to 170 s each on 8 vCPUs (Intel Xeon).", "DD-RSH-CAM relaxation, with a search for lower states, in our DFT code, 12 runs (48 atoms): 112 to 1,196 s each on 8 vCPUs (AMD EPYC, Intel Xeon).", "DD-RSH-CAM band edges of the host in our DFT code, 2 runs (4 atoms): 14 to 15 s each on 16 vCPUs (Intel Xeon).", "DD-RSH-CAM relaxation of the host's own cell in our DFT code (4 atoms): 28 s on 8 vCPUs (Intel Xeon).", "HSE06 single point of a reference in our DFT code, 2 runs (1 atoms): 15 to 16 s each on 8 vCPUs (AMD EPYC).", "r²SCAN single point, with a search for lower states, in our DFT code, 6 runs (48 atoms): 31 to 161 s each on 8 vCPUs (AMD EPYC, Intel Xeon).", "r²SCAN single point of a reference in our DFT code, 2 runs (1 atoms): 4 to 5 s each on 8 vCPUs (AMD EPYC).", "G₀W₀ of the host in our DFT code (4 atoms): 6 s on 16 vCPUs (AMD EPYC).", "G₀W₀ of a doped supercell in our DFT code, 2 runs (48 atoms): 61 to 65 s each on 16 vCPUs (AMD EPYC)."]}